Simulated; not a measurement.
{"formula": "Ba6Sc2Al4O15", "space_group": "P2/c", "property": "point defect", "of": {"defect": "K on Ba's site", "site": ["Ba", "4g", 0.0276, 0.2475, 0.5884]}, "method": {"name": "r²SCAN supercell at one k-point, searched from several starting structures in PBEsol, corrected for its size, and set against HSE06's band edges", "program": "VASP 6.6.1, with our DFT code for the band edges and the permittivity, and pydefect 0.10.1 for the correction", "known_error": "Twenty-four acceptors' levels were 0.26 eV from measured ones on average, and mostly too deep; formation energies were 0.5 eV off for Schottky and Frenkel pairs, nearly all in halides, and a like calculation of neutral oxygen vacancies was 0.8 eV off."}, "notes": ["The remaining notes are on the crystal's structure and ground state.", "The gap in r²SCAN is typically 20 to 30% too narrow, by our tests."], "caution": "Some of these results are doubtful; see the notes after them.", "values": {"host_band_gap_eV": 5.37, "stable_charges": [-1], "further_charges_may_be_stable": true, "transition_levels": [], "formation_energy_with_fermi_level_at_valence_band_top_eV": {"-1": 2.5}, "formation_energy_with_fermi_level_in_mid_gap_eV": -0.18, "growth_for_these_energies": {"favours_the_defect": "most", "chemical_potentials_from_elements_at_0_K_eV": {"K": -1.66, "Ba": -4.48}, "in_equilibrium_with": ["O₂ gas at 1000 K and 1 bar", "solid Ba₄Al₂O₇ from the Materials Project", "solid Ba₇Sc₆Al₂O₁₉ from the Materials Project", "solid KAlO₂ from the Materials Project"]}}, "structure": {"cell": {"a": 7.756, "b": 5.769, "c": 18.067, "beta": 92.02}, "sites": [["Ba", "2e", 0, 0.2347, 0.25], ["Ba", "2f", 0.5, 0.1926, 0.25], ["Ba", "4g", 0.0276, 0.2475, 0.5884], ["Ba", "4g", 0.4987, 0.2533, 0.5806], ["Sc", "4g", 0.2515, 0.2496, 0.4114], ["Al", "4g", 0.2226, 0.2581, 0.7715], ["Al", "4g", 0.2492, 0.2485, 0.0535], ["O", "2e", 0, 0.7205, 0.25], ["O", "4g", 0.0563, 0.2597, 0.1037], ["O", "4g", 0.2366, 0.0038, 0.4965], ["O", "4g", 0.238, 0.4933, 0.9923], ["O", "4g", 0.2444, 0.023, 0.8347], ["O", "4g", 0.2658, 0.4843, 0.3213], ["O", "4g", 0.3174, 0.1839, 0.6902], ["O", "4g", 0.4674, 0.251, 0.0889]], "relaxed_in": "r²SCAN", "starting_structure": "a guess, made by putting other elements into another crystal's structure, and relaxing or resizing it with learned potentials"}, "ground_state": {"method": "r²SCAN", "program": "our DFT code", "energy_above_hull_meV_per_atom": 0, "magnetic_order": "none"}, "notes_on_the_results": {"notes": ["Charges from +1 to −1 were calculated, in a supercell of 108 atoms whose images lie 9.7 Å apart. There, at one mean-value k-point, away from Γ, VASP relaxed twelve defect structures with PBEsol, and then, with r²SCAN, the best at each charge that the defect held. A relaxation stops, often at its first step in the second functional, once it is predicted to gain under 4 meV more in the first or 8 meV in the second, and that gain is counted. One that runs out of steps may have up to 50 meV left. The size correction (after Kumagai and Oba) uses a static permittivity of 15 to 23 by axis. Of three sites it is on the one that is lowest at a charge of −1, by 0.06 and 0.07 eV in PBEsol. Its other charges were started only there, and on another site its levels may differ. Of the four sites that Ba has, only three were calculated.", "Aligned by the mean electrostatic potential, HSE06's valence-band top lies 0.77 eV below r²SCAN's, and its conduction-band bottom 0.29 eV above r²SCAN's, whose gap is 4.32 eV with the supercell's settings. Unless it is said below, a deep level stays put while those edges move, so its depth changes by that edge's shift.", "It isn't known whether the defect can turn positive.", "At a charge of −1, it has 10 O at 2.81 to 3.24 Å and 3 Al at 3.21 to 3.40 Å, where Ba had 10 O at 2.75 to 3.24 Å and 3 Al at 3.24 to 3.41 Å. At a charge of 0 the defect has the localised hole. 74% of its orbital is on one O, with 14% on another O nearby. The first O's bond to Al, of 1.78 Å, lengthens by 0.02 Å, its bond to Sc, of 2.27 Å, lengthens by 0.43 Å, and its 4 bonds to Ba, of 2.87 to 3.10 Å, lengthen by between 0.01 and 0.13 Å. The O moves 0.23 Å relative to those neighbours.", "At a charge of +1 it or the atoms near it can rearrange, but the best such structure that was found misses being stable by 0.70 eV where it comes nearest: it has 10 O at 2.48 to 3.01 Å and 2 Al at 2.97 to 3.39 Å, where Ba had 10 O at 2.75 to 3.24 Å and 2 Al at 3.24 to 3.29 Å, and lies 0.3 Å off the site, and one O atom has moved 1.3 Å off its site, and two O have formed a bond of 1.52 Å.", "The following capture's numbers are only for information, and aren't settled, since the energy of one of its two charges isn't. At a charge of 0 the defect can capture an electron from the conduction-band bottom, which frees 4.40 eV. The atoms then move, by 3.7 amu^½ Å in mass-weighted distance, and give 1.22 eV to phonons, so the emission peaks at 3.18 eV. Of that relaxation, 0.31 eV is the correction for the cell's size, mostly for the ions' polarisation beyond it. The motion and its forces are only those within the cell. By the forces that set off that motion, the phonons' mean energy is 56 meV, and so the Huang–Rhys factor is 22. That makes the band 0.61 eV wide at half its height in the cold, and 0.69 eV at 300 K. The two states' parabolas cross 2.1 eV up, which is the classical barrier to capture without light. Any error in HSE06's gap passes into these energies.", "A hole traps itself beside it by 0.97 eV, and in the perfect crystal by 0.86 eV, so the defect hardly binds it, and the energy and levels at a charge of 0 aren't counted.", "These numbers aren't settled, and are only for information. With the Fermi level at the valence-band top, the formation energy came out at 2.23 eV at a charge of +1 and 1.53 eV at 0. A localised carrier's energy is from an orbital of the distorted cell without it, and moves with its band edge from r²SCAN to HSE06. Counted from the valence-band top, the runs put the level (0/−1) at 0.97 eV.", "O₂ is taken as no richer than at 1000 K and 1 bar, and all else is at 0 K. With the Fermi level less than 2.87 eV below the conduction-band bottom its energy is below zero, so it would form until it had pushed the Fermi level back.", "Only the nearest neighbours are listed, so longer bonds may be left out. HSE06 often makes so wide a gap too narrow, by a few tenths of an eV or, in the widest, by over 2 eV, so levels may lie further from one edge or both than is given, and one just inside the true gap may be missed. The edges' error also passes into the formation energies of charged states, and of those with a shallow or localised carrier."]}, "run_times": {"this_property": ["Our DFT code, r²SCAN single point (54 atoms, 12 k-points): 7 s on 16 vCPUs (AMD EPYC).", "Our DFT code, HSE06 single point with band energies (54 atoms, 8 k-points, bands at 1 k-point): 4.2 min on 32 vCPUs (Intel Xeon).", "Our DFT code, r²SCAN single point with band energies (54 atoms, 30 k-points, bands at 4 k-points): 17 s on 16 vCPUs (Intel Xeon).", "Our DFT code, r²SCAN DFPT Γ-point phonons, permittivity and Born charges with their ground state (54 atoms, 12 k-points, further k-points of its own for the field's response): 2.6 min on 16 vCPUs (AMD EPYC).", "pydefect, finite-size charge corrections, 21 runs: 2 to 6 s each on 4 vCPUs (AMD EPYC), summing to 69 s.", "Its runs, timed or not, include those on the perfect crystal, and any on an element, but not those behind its hull of competing phases."]}}